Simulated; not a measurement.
{"formula": "Na2PbCl6", "space_group": "R-3", "property": "spin–orbit splittings at the band edges", "method": {"name": "r²SCAN with spin–orbit coupling", "program": "dft", "known_error": "In our tests on 11 semiconductors with no atom heavier than tellurium, r²SCAN's split-off energies were typically 5% under the measured ones (in Carrier and Wei, arXiv:cond-mat/0403409), while its gaps are usually too narrow, and its spin splittings have had only one test against measurement (Sakano et al., arXiv:1205.3005)."}, "notes": ["The bands, and so the gap, were made self-consistent with spin–orbit coupling, with no atom moved.", "The crystal has an inversion, which with time reversal keeps every level twofold, so no band's spins are split.", "The remaining notes are on the crystal's structure and ground state.", "The gap of a halide in r²SCAN+rVV10 is typically 25 to 35% too narrow, by our tests."], "structure": {"cell": {"a": 6.847, "c": 17.263}, "sites": [["Na", "6c", 0, 0, 0.3221], ["Pb", "3a", 0, 0, 0], ["Cl", "18f", 0.0213, 0.317, 0.0838]], "relaxed_in": "r²SCAN+rVV10", "starting_structure": "a calculated one, made by putting other elements into a structure from the Materials Project or the Crystallography Open Database and relaxing it with the learned potential PET-OMat"}, "values": {"r²SCAN_gap_without_the_coupling_eV": 2.11, "r²SCAN_gap_with_the_coupling_eV": 2.13, "valence_top_at": "Γ", "conduction_bottom_at": "Γ", "valence_spin_splitting_meV": 0, "valence_spin_splitting_coefficient_α_eV_Å": 0, "conduction_spin_splitting_meV": 0, "conduction_spin_splitting_coefficient_α_eV_Å": 0}, "ground_state": {"method": "r²SCAN+rVV10", "program": "dft", "energy_above_hull_meV_per_atom": 21, "magnetic_order": "none"}, "notes_on_the_results": {"notes": ["Without the coupling, neither edge is a threefold level that lies clear of the other bands, so no split-off energy is given."]}, "run_times": {"this_property": ["r²SCAN single point, 2 runs (9 atoms): 6 s (50 k-points) and 11 s (6×6×6 k-mesh) on 4 vCPUs (Intel Xeon).", "r²SCAN single point with band energies, 2 runs (9 atoms, 50 k-points): 6 s (bands at 4 k-points) and 14 s (bands at 40 k-points) on 4 vCPUs (Intel Xeon).", "r²SCAN+SOC single point with band energies (9 atoms, 50 k-points, with a search for the band edges over many further k-points): 13 s on 16 vCPUs (AMD EPYC).", "Together these used 5.9 vCPU-minutes."]}}